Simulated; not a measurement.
{"formula": "ZrTiRh2Sb2", "space_group": "Pm", "property": "effective masses", "method": {"name": "r²SCAN without spin–orbit coupling or phonons, as the bare bands' conductivity masses, averaged over each edge's carriers at 300 K", "program": "The DFT code and BoltzTraP2 26.3.1", "known_error": "We have no test on the edges of a gap that may lie between d levels, whose masses depend strongly on the functional."}, "notes": ["A carrier's mass is the harmonic mean over directions.", "The distance to the next band is the least at one k-point, among the states within 0.1 eV of the edge.", "Spin–orbit coupling on its heavy atoms can change the masses markedly.", "Coordinates of k are in the reciprocal axes of the conventional cell."], "caution": "Some of these results are doubtful; see the notes after them.", "structure": {"cell": {"a": 8.773, "b": 4.389, "c": 13.158, "beta": 109.46}, "sites": [["Zr", "1a", 0, 0, 0], ["Zr", "1a", 0.2509, 0, 0.4986], ["Zr", "1a", 0.5016, 0, 0.0001], ["Zr", "1b", 0.1245, 0.5, 0.7484], ["Ti", "1a", 0.7478, 0, 0.4965], ["Ti", "1b", 0.3767, 0.5, 0.2501], ["Ti", "1b", 0.6246, 0.5, 0.7463], ["Ti", "1b", 0.8748, 0.5, 0.2502], ["Rh", "1a", 0.1868, 0, 0.8744], ["Rh", "1a", 0.4409, 0, 0.3716], ["Rh", "1a", 0.687, 0, 0.8698], ["Rh", "1a", 0.9325, 0, 0.3728], ["Rh", "1b", 0.0641, 0.5, 0.13], ["Rh", "1b", 0.3191, 0.5, 0.6247], ["Rh", "1b", 0.567, 0.5, 0.1293], ["Rh", "1b", 0.8062, 0.5, 0.6197], ["Sb", "1a", 0.1258, 0, 0.2513], ["Sb", "1a", 0.3787, 0, 0.7489], ["Sb", "1a", 0.6266, 0, 0.2507], ["Sb", "1a", 0.8691, 0, 0.744], ["Sb", "1b", 0.2523, 0.5, 0.0038], ["Sb", "1b", 0.502, 0.5, 0.4955], ["Sb", "1b", 0.7505, 0.5, 0.9988], ["Sb", "1b", 0.9952, 0.5, 0.4967]], "relaxed_in": "r²SCAN", "starting_structure": "a calculated one from the Open Quantum Materials Database"}, "values": {"electron_mass_mₑ": 0.77, "electron_masses_by_direction_mₑ": {"normal to the ab plane": 0.55, "along b": 0.94, "along a": 0.99}, "electron_density_of_states_mass_mₑ": 0.76, "effective_density_of_conduction_states_at_300_K_per_cm3": 1.7e+19, "conduction_bottom_at": "zone-boundary point k = (0, 0.5, 0.5)", "distance_to_the_next_conduction_band_eV": 0.06, "hole_mass_mₑ": 0.76, "hole_masses_by_direction_mₑ": {"at 4° from a": 0.73, "at 4° from the normal to the ab plane": 0.77, "along b": 0.8}, "hole_density_of_states_mass_mₑ": 2.3, "effective_density_of_valence_states_at_300_K_per_cm3": 8.9e+19, "valence_top_at": "Γ", "distance_to_the_next_valence_band_eV": 0.0}, "ground_state": {"method": "r²SCAN", "program": "dft", "energy_above_hull_meV_per_atom": 12, "magnetic_order": "none"}, "notes_on_the_results": {"notes": ["Three bands meet at the valence top, to within 5 meV.", "HSE06 puts the conduction bottom at Γ, so the electrons' masses may differ from these.", "The remaining notes are on the crystal's structure and ground state.", "Without spin–orbit coupling, a narrow gap in r²SCAN of a compound of Sb, Te, Hg or Tl can be too wide as well as too narrow."]}, "run_times": {"this_property": ["r²SCAN single point with band energies, 6 runs (24 atoms, 18 k-points): from 32 s (bands at 39 k-points) to 3.6 min (bands at 320 k-points) on 16 vCPUs (AMD EPYC), summing to 14 min.", "BoltzTraP2, band interpolation and Boltzmann transport (24 atoms, 17 bands, 792 irreducible k-points): 29 s on 4 vCPUs (AMD EPYC).", "Together these used 3.7 vCPU-hours."]}}